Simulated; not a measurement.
{"step": "CH3CH2I* → CH3CHI* + H*", "face": "Ni(111)", "about": "Part of a network of reactions for the thermal atomic layer deposition of Ni on itself. The slab was cut from the crystal at rev-vdW-DF2's lattice (a = 3.497 Å), and is 6.1 Å thick, with its lowest 50% of atoms held. It's a magnet in rev-vdW-DF2, with up to 0.7 μB on an atom, and the learned potentials that proposed its structures take no spin. In rev-vdW-DF2's tests of this slab with Cl, CO and an adatom, a finer k-mesh than the energies' moved an energy of adsorption by up to 0.01 eV (0.8%), a wider cell (where the site was the same) by 0.007 eV (0.4%), and more held layers by 0.01 eV (0.6%), where the percentages are of those energies' mean size. r²SCAN+rVV10 makes the clean slab a stronger magnet than rev-vdW-DF2 does (0.81 μB an atom against 0.65), and can stand apart on it: counted from CH₄ and H₂, it puts a C atom 0.48 eV higher, against at most 0.13 on the pure metals without spin.", "method": "Plane-wave PAW DFT in our DFT code. rev-vdW-DF2 made the structures and vibrations, from starts that learned potentials proposed, and r²SCAN+rVV10, optB88-vdW and RPBE are single points on those structures. optB88-vdW is close kin to rev-vdW-DF2, so their agreement shows little, and RPBE has no dispersion, so it binds large fragments too weakly. A star marks what is adsorbed. Each fragment is alone in its cell on a clean face, where a film that grows is crowded and rough. Energies are electronic, with no zero-point energy unless they say so. The slab is Ni64, with its lowest 32 atoms held, in a cell of 0.85 nm² by 25 Å, with a dipole correction. Its k-mesh is 2×2 shifted for structures and 3×3 shifted for energies, which are extrapolated from a Gaussian smearing of 0.2 eV. Each energy had a search for lower electronic states. rev-vdW-DF2's also tested for a magnet, and the other methods have spin only where it found one. Wavenumbers are with the slab held still, so by the reduced mass the stretch of a bond to one of its atoms is too low, by up to about half where that atom is much the lighter. Reactants and products are each at their lowest found, and apart, from runs that aren't among those timed here. Free molecules and solids were relaxed in rev-vdW-DF2 too, in cells and meshes of their own, and each method has one cutoff for them and the slab. Atoms count as bonded within 1.22 times the sum of their covalent radii plus 0.1 Å, and hollows of different stacking aren't told apart.", "search": "The learned potential PET-MAD began 36 scans and 80 guesses with the bonds half made, and refined the lowest. Another learned potential climbed from 32 copies of the lowest tops. DFT tried 2 of the lowest paths, and a lower one may exist. Moves between sites and conformers are taken to be faster than the step. One calculator jumped between all these structures, which is the likely cause of any warning on its trajectory's energy.", "known_errors": ["Against 15 barriers of small molecules on Ru, Rh, Ir and NiAl, derived from measurements (three are those of functionals that match molecular beams, one of them RPBE), the mean absolute error was 0.41 eV (46% of the mean size) in rev-vdW-DF2, 0.50 (55%) in r²SCAN+rVV10, 0.35 (39%) in optB88-vdW and 0.16 (18%) in RPBE. On average rev-vdW-DF2 put the 7 from the gas 0.56 eV (77%) too low, the 5 splittings on the surface 0.29 eV (31%) too low and the 3 recombinations 0.28 eV (22%) too high. In rev-vdW-DF2, 29 differences between them of over 0.2 eV (0.87 on average) were 58% off, and 86% had the right sign. So rev-vdW-DF2 missed our pass mark (0.2 eV and 25%, with differences under 50% off and 85% right in sign). RPBE met it. Trends between faces are barely tested. No measured case had a halogen, a precursor or a large ligand, or was on Mo or a silicide.", "A random 162 steps were searched again on PET-MAD alone, about three times as hard and from another seed. In rev-vdW-DF2 its top was over 0.1 eV lower (about 14% of a typical barrier) in 24, and that much higher in 11. Only 10 of the lower ones were converged saddles that lead to the products, and those were at most 0.5 eV lower.", "As a test of the program alone, VASP made r²SCAN+rVV10 single points on the same structures for 1099 steps of smaller fragments without spin. Its barriers differed from our DFT code's by a mean 0.004 eV (0.6% of their mean size), and by at most 0.03."], "outcome": "On the lowest proposed path DFT couldn't converge this step's saddle, so the barrier is only an estimate, which may be too high or too low. The top is no stationary point: DFT relaxed it with its reacting coordinates held where PET-MAD's path was highest, and with springs on any other bond within the adsorbate that was about to part. Its distances from the slab were held too, as a first relaxation slid away from that point or was otherwise unsound. ", "in_rev-vdW-DF2": {"apart": {"CH3CH2I*": "I to 3 Ni", "H*": "H to 3 Ni"}, "at_the_top": {"bonds_to_the_slab_Å": {"I8–Ni(s)": [2.5, 2.51, 2.99]}, "own_bonds_Å": {"C1–H2": 1.1, "C1–H3": 1.1, "C1–H4": 1.11, "C1–C5": 1.5, "C5–H6": 1.1, "C5–H7": 1.16, "C5–I8": 2.25}, "bader_charge_e": 0.13, "bader_charges_e": {"C1": 0.02, "H2": 0.01, "H3": 0.03, "H4": 0.02, "C5": -0.18, "H6": 0.04, "H7": 0.03, "I8": 0.15}, "work_function_eV": {"clean": 5.33, "with_it": 4.1}, "d_band_centre_of_the_bonded_atoms_when_clean_eV": -1.46, "moment_of_the_cell_μB": {"clean": 41.45, "with_it": 40.78}, "largest_move_of_a_slab_atom_Å": 0.07, "wavenumbers_cm-1": "38 53 64 110 118 212 235 241 391 754 901 932 1029 1153 1173 1346 1400 1407 1419 2272 2856 2944 2986 2997", "structure_Å": "C1 0.00 0.00 3.10; H2 0.33 -0.49 4.03; H3 0.06 1.09 3.24; H4 0.72 -0.26 2.30; C5 -1.41 -0.38 2.74; H6 -2.13 -0.28 3.57; H7 -1.86 0.22 1.85; I8 -1.57 -2.55 2.20; Ni(s) -2.85 -2.40 0.04; Ni(s) -1.57 -4.58 0.00; Ni(s) -0.30 -2.40 0.05"}}, "notes": ["CH3CHI* has no energy, as it relaxed to CH3CH* + I*.", "Past the top further bonds part, to give CH3CH* + H* + I*, so the path doesn't end at the equation's products, and any backward rate follows only from detailed balance.", "No barrier was sought between the gas and its adsorbed state."], "run_times": ["a search for a fragment's poses with the learned potential PET-MAD (72 atoms): 494 s on 16 vCPUs (AMD EPYC).", "a search for a step's saddles with the learned potential PET-MAD (72 atoms): 3,176 s on 16 vCPUs (AMD EPYC).", "rev-vdW-DF2 search for a saddle and its ends in our DFT code, with the learned potential PET-MAD choosing the steps (72 atoms): 10,779 s on 16 vCPUs (Intel Xeon).", "rev-vdW-DF2 relaxation of a slab in our DFT code (64 atoms): 78 s on 16 vCPUs (AMD EPYC).", "rev-vdW-DF2 single point on a slab in our DFT code, with a search for lower electronic states, 3 runs (64 to 72 atoms): 123 to 448 s each on 16 vCPUs (AMD EPYC, Intel Xeon).", "r²SCAN+rVV10 single point on a slab in our DFT code, with a search for lower electronic states, 2 runs (64 to 72 atoms): 565 to 859 s each on 16 vCPUs (AMD EPYC).", "optB88-vdW single point on a slab in our DFT code, with a search for lower electronic states, 2 runs (64 to 72 atoms): 369 to 463 s each on 16 vCPUs (Intel Xeon).", "RPBE single point on a slab in our DFT code, with a search for lower electronic states, 2 runs (64 to 72 atoms): 179 to 187 s each on 16 vCPUs (AMD EPYC, Intel Xeon).", "searches for saddles and their ends with a learned potential, and not DFT (72 atoms): 16 s on one shared H100.", "rev-vdW-DF2 relaxation of a held top in our DFT code, with the learned potential PET-MAD choosing the steps (72 atoms): 274 s on 16 vCPUs (Intel Xeon).", "rev-vdW-DF2 force constants of an adsorbate by finite differences in our DFT code, 2 runs (72 atoms): 558 to 1,068 s each on 16 vCPUs (AMD EPYC, Intel Xeon)."]}